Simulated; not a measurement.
{"formula": "ZrPdZn", "space_group": "Cmcm", "property": "orbital make-up of the electronic states", "method": {"name": "r²SCAN, with Löwdin's projections of the states", "program": "our DFT code", "known_error": "In our tests on 61 crystals, our DFT code and VASP agreed within 0.05 eV on a centre and 1 point on a share nine times in ten, but another choice of orbitals often changes a share by 10 to 60% of itself, and typically moves a centre by 0.1 eV, or by 0.3 for an early metal's d and 0.7 for a metal's p."}, "notes": ["Our DFT code projects the states on free atoms' orbitals, made orthogonal by Löwdin's method, and our own script averages over energy, so counts and shares are approximate.", "A shell's centre is the mean energy of the middle 80% of its filled states, over all its element's atoms, and its marks are the means around their 10% and 90% points. Its count includes its share of the bonds, so a formally empty shell has one too.", "In our tests against measurement (in arXiv:1505.05245 and arXiv:2007.11150), r²SCAN put the d states of Zn and Cd 1.6 to 3.2 eV too high.", "Energies are from the Fermi level, and states are counted down to −12 eV, or −17 for Zr 4d and Zn 3d. A shell may have gaps between its marks, so its centre is a mean and needn't be a level. Weight in a distant band can pull a mark far out, and the centre too.", "Densities of states are of both spins, and are converged to about 5%, except beside narrow peaks and in dips. Those at the Fermi level are averaged over about 0.1 eV, so beside a steep edge they take in its tail.", "The rest of the states lies in shells that aren't named, such as most elements' outer s, or in no orbital, as between the atoms. Most metals' empty p shells aren't projected on, so their neighbours' counts and shares take in part of that weight."], "structure": {"cell": {"a": 4.345, "b": 9.042, "c": 5.27}, "sites": [["Zr", "4c", 0, 0.2993, 0.25], ["Pd", "4c", 0, 0.6064, 0.25], ["Zn", "4a", 0, 0, 0]], "relaxed_in": "r²SCAN", "starting_structure": "a calculated one from the Open Quantum Materials Database"}, "values": {"filled_shells": {"Zr 4d": {"electrons_per_atom": 3.2, "centre_eV": -2.34, "lower_mark_eV": -5.4, "upper_mark_eV": -0.3}, "Pd 4d": {"electrons_per_atom": 9.2, "centre_eV": -4.07, "lower_mark_eV": -5.2, "upper_mark_eV": -3.0}, "Zn 3d": {"electrons_per_atom": 10.0, "centre_eV": -7.44, "lower_mark_eV": -7.8, "upper_mark_eV": -7.0}}, "states_at_the_fermi_level_per_eV_per_atom": 0.58, "mean_states_per_eV_per_atom_in_ranges_from_the_fermi_level": {"−1.5 to 0 eV": 0.51, "−0.3 to 0 eV": 0.5, "0 to 0.3 eV": 0.61, "0 to 1.5 eV": 0.64}, "shares_at_the_fermi_level_percent": {"Zr 4d": 62, "Pd 4d": 10, "Zn 3d": 1, "the rest": 27}, "states_at_the_fermi_level_per_eV_per_atom_of_its_element": {"Zr 4d": 1.09, "Pd 4d": 0.17, "Zn 3d": 0.011}}, "ground_state": {"method": "r²SCAN", "program": "our DFT code", "energy_above_hull_meV_per_atom": 0, "magnetic_order": "none"}, "notes_on_the_results": {"notes": ["Within 1.5 eV of the Fermi level the density of states, per eV and atom and averaged over about 0.1 eV, is highest (0.81) at +0.85 eV. It stays above half of that from −1.18 to +1.43 eV. Within 1.5 eV of the Fermi level it is lowest (0.40) at −1.25 eV."]}, "run_times": {"this_property": ["Our DFT code, r²SCAN single point with density of states (6 atoms, 567 k-points, 3,757-point k-mesh for the density of states): 21 s on 16 vCPUs (AMD EPYC)."]}}